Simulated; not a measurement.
{"formula": "MnNiRuSn", "space_group": "F-43m", "property": "plasma frequency and Fermi velocity", "method": {"name": "r²SCAN", "program": "The DFT code and BoltzTraP2 26.3.1", "known_error": "In our tests on 28 metals, its plasma frequencies missed the measured ones by 13% in the median and were mostly too high, most of all in the magnets Fe and FeSn, at 1.7 and 2.6 times the measured."}, "notes": ["BoltzTraP2 interpolated the bands from 120 irreducible k-points. The sums over the Fermi surface are at 300 K, without spin–orbit coupling. The plasma frequency is Drude's, unscreened. All electrons are taken to have one mean free path λ, which isn't calculated. Correlations that make electrons heavier are left out.", "These are the figures of the magnetic order that is given, and can change much with that order.", "The remaining notes are on the crystal's structure and ground state.", "r²SCAN can give a metal moments that are too large, or that the real one lacks, and can choose the wrong order."], "structure": {"cell": {"a": 6.149}, "sites": [["Mn", "4a", 0, 0, 0], ["Ni", "4c", 0.25, 0.25, 0.25], ["Ru", "4d", 0.75, 0.75, 0.75], ["Sn", "4b", 0.5, 0.5, 0.5]], "relaxed_in": "r²SCAN", "starting_structure": "a calculated one from the Open Quantum Materials Database"}, "values": {"plasma_frequency_eV": 4.68, "rms_fermi_velocity_1e5_m_per_s": 6.69, "resistivity_times_mean_free_path_1e-16_ohm_m2": 15.9, "spin_polarisation_of_current_percent": 94}, "ground_state": {"method": "r²SCAN", "program": "dft", "energy_above_hull_meV_per_atom": 23, "magnetic_order": "ferromagnetic"}, "notes_on_the_results": {"notes": ["The mean plasma frequency is 4.60 eV for the majority spin and 0.84 eV for the minority spin, which add in squares. In these sums the two spins have 0.25 and 0.02 states per eV and atom, with root-mean-square velocities of 6.80 and 4.80 × 10⁵ m/s. With one relaxation time, the current's spin polarisation is 94%, in favour of the majority spin."]}, "run_times": {"this_property": ["r²SCAN single point with band energies, 3 runs (4 atoms, 15×15×15 k-mesh, spin-polarised): from 23 s (bands at 56 k-points) to 35 s (bands at 320 k-points) on 4 vCPUs (AMD EPYC), summing to 87 s.", "BoltzTraP2, band interpolation and Boltzmann transport, 2 runs (4 atoms, 8 bands): 16 s (56 irreducible k-points) and 16 s (120 irreducible k-points) on 4 vCPUs (AMD EPYC).", "Together these used 7.9 vCPU-minutes."]}}